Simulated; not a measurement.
{"formula": "HfNi5B2", "space_group": "Immm", "property": "relaxed structure and formation energy", "method": {"name": "r²SCAN", "program": "dft", "known_error": "On alloys and other crystals with few anions or none in our tests, it missed measured formation enthalpies by 0.05 eV per atom and volumes by 1.5% on average. Its competing phases and elements may have used any of our builds. Put on one zero, their energies agreed within 0.13 meV per atom in nine of ten, but about one magnetic run in fifty ended in another state."}, "notes": ["A learned potential took the relaxation's first steps, and DFT finished it. No distortion of lower symmetry was looked for, except any that an order of spins or orbitals brings, so the crystal may be unstable against one.", "The values with spin–orbit coupling rest on a further run, with no atom moved. All the others leave it out.", "The hull is built from a list of measured and predicted phases of these elements, in the same method. Most of those were relaxed by a learned potential and then loosely by DFT, which in a few left the potential's cell as it was.", "In our tests the cohesive energies of 22 transition metals missed by 0.4 eV per atom on average, and a compound carries its elements' errors in proportion.", "The states at the Fermi level are averaged over about 0.1 eV.", "A label such as Ni1 counts that element's sites, in the structure's order.", "The formation energy is relative to hcp Hf, ferromagnetic fcc Ni and α-rhombohedral B.", "Our list of phases has no other structure of this formula, so none was compared."], "structure": {"cell": {"a": 3.365, "b": 6.094, "c": 8.053}, "sites": [["Hf", "2a", 0, 0, 0], ["Ni", "2d", 0.5, 0, 0.5], ["Ni", "8l", 0, 0.1934, 0.3453], ["B", "4j", 0.5, 0, 0.2498]], "relaxed_in": "r²SCAN", "before_relaxation": {"source": "a calculated one from the Alexandria database", "space_group": "Immm", "cell": {"a": 3.4, "b": 6.138, "c": 8.121}, "sites": [["Hf", "2a", 0, 0, 0], ["Ni", "2d", 0.5, 0, 0.5], ["Ni", "8l", 0, 0.1942, 0.3454], ["B", "4j", 0.5, 0, 0.2496]]}}, "values": {"formation_energy_eV_per_atom": -0.459, "energy_above_hull_meV_per_atom": 44, "cohesive_energy_eV_per_atom": 5.71, "band_gap_eV": 0.0, "states_at_fermi_level_per_eV_per_atom": 0.39, "unenhanced_sommerfeld_coefficient_mJ_per_K2_per_mol_of_atoms": 0.91, "density_g_per_cm3": 9.93, "volume_Å3_per_atom": 10.32, "magnetic_order": "none", "formation_energy_with_spin_orbit_eV_per_atom": -0.458, "band_gap_with_spin_orbit_eV": 0.0, "states_at_fermi_level_with_spin_orbit_per_eV_per_atom": 0.39, "dimensions_of_bonding": 3, "is_polar": false, "nearest_neighbours_Å": {"Ni–B": 2.02, "Hf–B": 2.62}, "neighbours": {"Hf": "4 B at 2.62 Å, 14 Ni (8 at 2.81, 4 at 3.02 and 2 at 3.05 Å) and 2 Hf at 3.36 Å", "Ni1": "2 B at 2.02 Å (180° apart), 8 Ni at 2.40 Å and 2 Hf at 3.05 Å", "Ni2": "3 B (1 at 2.02 and 2 at 2.19 Å), 6 Ni at 2.36 to 2.49 Å and 3 Hf (2 at 2.81 and 1 at 3.02 Å)", "B": "7 Ni (3 at 2.02 and 4 at 2.19 Å) and 2 Hf at 2.62 Å"}, "lowest_mixture_of_other_formulas": [{"formula": "Hf3Ni20B6", "space_group": "Fm-3m", "share_of_atoms": 0.906, "formation_energy_eV_per_atom": -0.444, "structure_is_from": "the Materials Project"}, {"formula": "HfB2", "space_group": "P6/mmm", "share_of_atoms": 0.094, "formation_energy_eV_per_atom": -1.07, "structure_is_from": "the Materials Project"}], "energy_above_that_mixture_meV_per_atom": 44}, "notes_on_the_results": {"notes": ["No lower state came from starting with parallel spins."]}, "run_times": {"relaxation_and_ground_state": ["The learned potential PET-OMat, first guess at the structure, which DFT may not use (8 atoms): 8 s on 4 vCPUs (Intel Xeon).", "r²SCAN single point, 5 runs (8 atoms): from 10 s (432 k-points, light settings) to 23 s (1,152 k-points) on 4 vCPUs (AMD EPYC), summing to 79 s.", "r²SCAN relaxation (8 atoms, 576 k-points, 5 steps): 11 s on 16 vCPUs (AMD EPYC).", "r²SCAN single point with band energies (8 atoms, 576 k-points, bands at 408 k-points): 12 s on 16 vCPUs (AMD EPYC).", "r²SCAN single point with density of states (8 atoms, 324 k-points, 2,592-point k-mesh for the density of states): 11 s on 16 vCPUs (AMD EPYC).", "r²SCAN+SOC single point with density of states (8 atoms, 324 k-points, 2,592-point k-mesh for the density of states): 27 s on 16 vCPUs (AMD EPYC).", "Together these used 22 vCPU-minutes."]}}